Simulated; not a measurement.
{"formula": "CsK2CuS2", "space_group": "Pnnm", "property": "band gap", "method": {"name": "HSE06, without phonons or spin–orbit coupling, but for the values that name the coupling", "program": "dft", "known_error": "In our tests on 80 compounds of Cu or Ag, HSE06 missed the measured gap by 0.35 eV on average, and was usually too narrow."}, "notes": ["Coordinates of k are in the reciprocal axes of the conventional cell."], "structure": {"cell": {"a": 7.81, "b": 8.174, "c": 5.689}, "sites": [["Cs", "2a", 0, 0, 0], ["K", "4g", 0.3932, 0.2405, 0], ["Cu", "2c", 0, 0.5, 0], ["S", "4g", 0.2425, 0.6149, 0]], "relaxed_in": "r²SCAN+rVV10", "starting_structure": "a calculated one from the Alexandria database"}, "values": {"band_gap_eV": 3.41, "gap_type": "indirect", "valence_top_at": "zone-boundary point k = (0.5, 0.5, 0)", "conduction_bottom_at": "Γ", "least_direct_gap_eV": 3.67, "least_direct_gap_at": "Γ", "band_gap_with_spin_orbit_eV": 3.39}, "ground_state": {"method": "r²SCAN+rVV10", "program": "dft", "energy_above_hull_meV_per_atom": 4, "band_gap_eV": 2.59, "magnetic_order": "none"}, "notes_on_the_results": {"notes": ["The gap with spin–orbit coupling is HSE06's, less the 0.02 eV that the coupling takes from the gap in r²SCAN on this structure."]}, "run_times": {"this_property": ["HSE06 single point with band energies (12 atoms, 36 k-points, bands at 7 k-points): 23 s on 16 vCPUs (AMD EPYC).", "r²SCAN single point, 2 runs (12 atoms): 8 s (24 k-points) and 16 s (120 k-points) on 4 vCPUs (Intel Xeon).", "r²SCAN single point with band energies (12 atoms, 24 k-points, bands at 53 k-points): 13 s on 16 vCPUs (Intel Xeon).", "r²SCAN single point with band energies (12 atoms, 24 k-points, bands at 25 k-points): 18 s on 4 vCPUs (Intel Xeon).", "r²SCAN+SOC single point with band energies (12 atoms, 24 k-points, with a search for the band edges over many further k-points): 16 s on 16 vCPUs (Intel Xeon).", "Together these used 17 vCPU-minutes.", "Of these, the runs added for a study of the band edges with spin–orbit coupling (methods run: r²SCAN, r²SCAN+SOC) used 11 vCPU-minutes.", "A calculation may also rest on runs that weren't added for it."]}}